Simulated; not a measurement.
{"formula": "La5Au2Zn", "space_group": "I4/mcm", "property": "orbital make-up of the electronic states", "method": {"name": "r²SCAN, with Löwdin's projections of the states", "program": "our DFT code", "known_error": "In our tests on 61 crystals, our DFT code and VASP agreed within 0.05 eV on a centre and 1 point on a share nine times in ten, but another choice of orbitals often changes a share by 10 to 60% of itself, and typically moves a centre by 0.1 eV, or by 0.3 for an early metal's d and 0.7 for a metal's p."}, "notes": ["Our DFT code projects the states on free atoms' orbitals, made orthogonal by Löwdin's method, and our own script averages over energy, so counts and shares are approximate.", "A shell's centre is the mean energy of the middle 80% of its filled states, over all its element's atoms, and its marks are the means around their 10% and 90% points. Its count includes its share of the bonds, so a formally empty shell has one too.", "In our tests against measurement (in arXiv:1505.05245 and arXiv:2007.11150), r²SCAN put the d states of Zn and Cd 1.6 to 3.2 eV too high.", "Energies are from the Fermi level, and states are counted down to −12 eV, or −17 for La 5d and Zn 3d. A shell may have gaps between its marks, so its centre is a mean and needn't be a level. Weight in a distant band can pull a mark far out, and the centre too.", "Densities of states are of both spins, and are converged to about 5%, except beside narrow peaks and in dips. Those at the Fermi level are averaged over about 0.1 eV, so beside a steep edge they take in its tail.", "The rest of the states lies in shells that aren't named, such as most elements' outer s, or in no orbital, as between the atoms. Most metals' empty p shells aren't projected on, so their neighbours' counts and shares take in part of that weight.", "The d shell of La is wide enough to take in part of the neighbours' states, so its weight in the filled states and at the Fermi level can be too high.", "The f shell of La is empty in the free atom, so its count is mixed in from other states, and its weight in the filled states and at the Fermi level depends much on the projection.", "These states are calculated without spin–orbit coupling, which would split Au 5d."], "caution": "The crystal's structure or ground state is in some doubt; see the notes after the results.", "structure": {"cell": {"a": 8.52, "c": 12.991}, "sites": [["La", "4c", 0, 0, 0], ["La", "16l", 0.1604, 0.6604, 0.1491], ["Au", "8h", 0.369, 0.869, 0], ["Zn", "4a", 0, 0, 0.25]], "relaxed_in": "r²SCAN", "starting_structure": "a guess, made by putting other elements into a known structure and scaling its cell"}, "values": {"filled_shells": {"La 5d": {"electrons_per_atom": 2.4, "centre_eV": -1.46, "lower_mark_eV": -4.8, "upper_mark_eV": -0.2}, "La 4f": {"electrons_per_atom": 0.1, "centre_eV": -1.32, "lower_mark_eV": -4.9, "upper_mark_eV": -0.1}, "Au 5d": {"electrons_per_atom": 9.5, "centre_eV": -5.0, "lower_mark_eV": -5.4, "upper_mark_eV": -4.6}, "Zn 3d": {"electrons_per_atom": 9.9, "centre_eV": -6.94, "lower_mark_eV": -7.0, "upper_mark_eV": -6.9}}, "states_at_the_fermi_level_per_eV_per_atom": 0.99, "mean_states_per_eV_per_atom_in_ranges_from_the_fermi_level": {"−1.5 to 0 eV": 0.92, "−0.3 to 0 eV": 1.02, "0 to 0.3 eV": 1.04, "0 to 1.5 eV": 1.38}, "shares_at_the_fermi_level_percent": {"La 5d": 72, "La 4f": 8, "Au 5d": 3, "the rest": 17}, "states_at_the_fermi_level_per_eV_per_atom_of_its_element": {"La 5d": 1.14, "La 4f": 0.13, "Au 5d": 0.11, "Zn 3d": 0.014}}, "ground_state": {"method": "r²SCAN", "program": "our DFT code", "energy_above_hull_meV_per_atom": 44, "magnetic_order": "ferromagnetic", "kind_of_order_is_decided_in_this_method": false}, "notes_on_the_results": {"notes": ["Within 1.5 eV of the Fermi level the density of states, per eV and atom and averaged over about 0.1 eV, is highest (1.90) at the upper end of that range. Within 1.5 eV of the Fermi level it is lowest (0.57) at −1.25 eV.", "The remaining notes are on the crystal's structure and ground state.", "The crystal's relaxation moved far from the starting structure.", "The magnetic order is undecided, since a rougher run with opposed spins, which are slight within the atomic spheres, ended near or below parallel spins and wasn't followed up. DFT often gives a metal weak moments that the real one lacks, so this one's may not be real."]}, "run_times": {"this_property": ["Our DFT code, r²SCAN single point with density of states (16 atoms, 6×6×6 k-mesh, 10×10×10 k-mesh for the density of states, spin-polarised): 3.3 min on 16 vCPUs (Intel Xeon)."]}}